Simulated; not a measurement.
{"formula": "K3NaNp2S6", "space_group": "C2/m", "property": "refractive index and optical absorption", "method": {"name": "r²SCAN+rVV10 by independent particles, moved to HSE06's gap, without excitons, local fields, phonons or spin–orbit coupling", "program": "dft", "known_error": "We have no test on magnets, and in our tests on 54 other crystals with direct gaps over 1.2 eV, it missed the refractive index measured below the gap by 3% on average."}, "notes": ["Spin–orbit coupling, which is left out, splits a partly filled f shell, and may change the gap and this spectrum markedly.", "The onsets share the error of HSE06's gap. We have no test on such magnets, and in our tests on four magnetic dioxides of actinides HSE06 missed the measured gap by 0.3 eV on average.", "The remaining notes are on the crystal's structure and ground state.", "A partly filled 5f shell has several states in r²SCAN, and a calculation can end in one that is up to 0.1 eV per atom above the lowest, with another gap and another ranking of the magnetic orders.", "The ground state's moments on neptunium are the spins alone, without the orbital moments that spin–orbit coupling brings. The real moments on neptunium, and their order, may be quite different, or they may vanish.", "r²SCAN puts the filled 5f levels of neptunium too high and the empty ones too low, so the real gap may be much wider than r²SCAN's.", "With spin–orbit coupling a gap in r²SCAN+rVV10 is usually too narrow, so it needn't be nearer the real one than the gap without.", "r²SCAN+rVV10 can choose the wrong magnetic order, or give one to a crystal that really has none."], "caution": "Some of these results are doubtful; see the notes after them.", "structure": {"cell": {"a": 7.074, "b": 12.248, "c": 7.592, "beta": 107.99}, "sites": [["K", "2a", 0, 0, 0], ["K", "4g", 0, 0.3431, 0], ["Na", "2d", 0, 0.5, 0.5], ["Np", "4h", 0, 0.1675, 0.5], ["S", "4i", 0.2115, 0, 0.7021], ["S", "8j", 0.2481, 0.3209, 0.7065]], "relaxed_in": "r²SCAN+rVV10", "starting_structure": "a calculated one from the Alexandria database"}, "values": {"refractive_index_at_long_wavelengths": 2.14, "electronic_permittivity": 4.6, "refractive_index_at_589_nm": 2.27, "refractive_index_at_589_nm_by_polarisation": {"perpendicular to the ab plane": 2.12, "along b": 2.31, "along a": 2.38}, "birefringence_at_long_wavelengths": 0.159, "birefringence_at_589_nm": 0.258, "abbe_number": null, "onset_of_direct_absorption_at_1_per_μm_eV": 2.61, "onset_above_band_gap_eV": 0.01, "onset_of_direct_absorption_at_10_per_μm_eV": 2.69, "direct_absorption_at_589_nm_per_μm": 0, "efficiency_of_an_ideal_solar_cell_0.5_μm_thick_by_direct_absorption_percent": 10.2}, "ground_state": {"method": "r²SCAN+rVV10", "program": "dft", "energy_above_hull_meV_per_atom": 0, "magnetic_order": "antiferromagnetic"}, "notes_on_the_results": {"notes": ["Every transition is moved up by 1.39 eV, which makes the least direct gap 2.61 eV, as in HSE06. That is also its band gap, to within 0.02 eV.", "The transition across r²SCAN+rVV10's least direct gap is forbidden or nearly so: its Kane energy 2|p|²/m is under 0.01 eV. The first transition at that point whose mean Kane energy is 1 eV or more lies 2.95 eV higher. But absorption is strong just above that gap, so the transition across the least direct gap doesn't describe the edge.", "Some polarisation reaches 1 per μm at 2.61 eV, and at 2.89 eV all of them do, a spread of 0.28 eV. The first polarisation lies at 5° from a and the last nearly perpendicular to the bc plane, 27° apart.", "Up to 10 eV, the mean ε₂, smoothed by 0.1 eV, has peaks of 0.97 at 2.7 eV, 0.80 at 3.1 eV, 3.7 at 5.0 eV and 4.8 at 5.9 eV.", "The mean index rises by 0.2198 from 656 to 486 nm, for an Abbe number of 5.8, which doesn't count, since the crystal absorbs at or near those wavelengths.", "Sunlight (AM1.5G) offers 5.0 mA/cm² above the band gap of 2.60 eV, of which a film 500 nm thick on a mirror, with no reflection at its front, absorbs 4.8. With only the radiative loss of a perfect absorber with that gap, a film's efficiency would be 10.2%. That is as uncertain as the absorption near the edge.", "The shift exceeds the gap that it corrects, so the strength of the absorption near the edge is uncertain. Where that absorption is strong, the index is uncertain too, even at long wavelengths. In a magnet one shift for all transitions is crude, and those within an ion's own shell, which colour many such crystals, are missing. With Np, spin–orbit coupling could lower the edge by anything from almost nothing to about 1.2 eV, and no value from this spectrum is corrected for that. If p, d or f levels of Np form a band edge, spin–orbit coupling mixes them, which can brighten a weak or forbidden transition, though not one that parity forbids, and can shrink the spread between polarisations. r²SCAN+rVV10 misplaces the f levels of Np, so the transitions from or to them are unreliable."]}, "run_times": {"this_property": ["HSE06 single point with band energies (24 atoms, 12 k-points, bands at 3 k-points, spin-polarised): 19 min on 16 vCPUs (Intel Xeon).", "HSE06 single point with band energies (24 atoms, 12 k-points, bands at 3 k-points, spin-polarised): 4.8 min on 32 vCPUs (Intel Xeon).", "PBEsol+U single point, 2 runs (24 atoms, 4 k-points, spin-polarised): 18 to 42 s each on 4 vCPUs (Intel Xeon).", "PBEsol+U search for the lowest filling of the orbitals (24 atoms, 4 k-points, spin-polarised, light settings): 8.0 min on 4 vCPUs (Intel Xeon).", "r²SCAN+rVV10 single point with independent-particle optics, 2 runs (24 atoms, 64 k-points, spin-polarised): 8.4 min (1 k-point for the optics, 85 empty bands) and 1.7 h (161 empty bands, k·p interpolation between the k-points) on 16 vCPUs (Intel Xeon).", "Together these used 38 vCPU-hours."]}}